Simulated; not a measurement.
{"formula": "Nb6RhPd", "space_group": "Pm-3", "property": "surface energy and work function", "of": {"face": "(1 1 0)", "terminations": ["half a plane of Nb, with RhPd at 0.91 Å beneath it as cut", "half a plane of Nb, with 2 Nb at 0.91 Å and 2 Nb at 1.82 Å beneath it as cut"]}, "method": {"name": "r²SCAN on a slab", "program": "dft", "known_error": "In our r²SCAN tests, work functions were 0.2 eV too low on average and up to 0.7 (37 faces of 16 crystals), and five elements' mean surface energies within 21% of measurement; compounds' are untested."}, "notes": ["The surface stress is rough: in our test on one face of a metal, it went from 0.8 to 1.9 N/m with the mesh and the thickness.", "The cut leaves half of one plane on each side, and a face that ends in a whole plane can have very different values.", "The cut breaks 31.9 Nb–Nb (2.56 to 3.16 Å), 13.3 Nb–Pd (2.89 Å) and 13.3 Nb–Rh (2.88 Å) bonds per nm², for the two new faces together.", "The slab's two sides differ, so its energy and stress are their means, and any pair of numbers is in the order of the terminations.", "The slab is bare and stoichiometric. A learned potential (PET-OMat) chose its cut and starting positions, from which r²SCAN relaxed it, with its middle held. A reconstruction may have been missed, and no other thickness was tried."], "values": {"mean_surface_energy_J_per_m2": 2.71, "work_function_eV": [4.08, 3.75], "mean_tensile_surface_stress_averaged_over_directions_N_per_m": 2.2, "outer_atoms_move_out_from_slab_middle_A": [{"Nb": -0.23}, {"Nb": -0.18}]}, "structure": {"cell": {"a": 5.16}, "sites": [["Nb", "6f", 0.2482, 0, 0.5], ["Rh", "1a", 0, 0, 0], ["Pd", "1b", 0.5, 0.5, 0.5]], "relaxed_in": "r²SCAN", "starting_structure": "a calculated one from the Materials Project", "slab": {"atoms": 48, "thickness_A": 10.9, "surface_cell": {"a": 5.16, "b": 14.6, "gamma": 90.0}}}, "ground_state": {"method": "r²SCAN", "program": "dft", "energy_above_hull_meV_per_atom": 14, "magnetic_order": "none"}, "notes_on_the_results": {"notes": ["Another cut of this face gives 2.68 J/m², as the mean of its two sides.", "Another cut of this face gives 2.77 J/m²."]}, "run_times": {"this_property": ["The learned potential PET-OMat, first guess at the structure, which DFT may not use (8 atoms): 7 s on 4 vCPUs (AMD EPYC).", "The learned potential PET-OMat, screening and relaxations of candidate slabs, 3 runs (at most 112 atoms): from 40 s (1 face) to 2.6 min (9 faces) on 16 vCPUs (AMD EPYC), summing to 4.3 min.", "r²SCAN relaxation in a fixed cell, 7 runs (cell with vacuum): from 28 s (24 atoms, 35 k-points, 6 steps) to 7.5 min (64 atoms, 15 k-points, 7 steps) on 16 vCPUs, summing to 13 min.", "r²SCAN single point, 9 runs: from 23 s (32 atoms, 64 k-points, cell with vacuum) to 2.0 min (64 atoms, 40 k-points, cell with vacuum) on 16 vCPUs, summing to 7.8 min.", "r²SCAN single point, 3 runs (8 atoms): from 56 s (1,573 k-points) to 2.2 min (1,408 k-points) on 4 vCPUs (Intel Xeon), summing to 4.8 min.", "Together these used 6.9 vCPU-hours.", "These runs were for 7 cuts of its faces together."]}}